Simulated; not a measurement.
{"material": "β-In₀.₂₅Ga₁.₇₅O₃/β-Al₀.₂₅Ga₁.₇₅O₃ on β-Al₀.₂₅Ga₁.₇₅O₃(−201)", "family": "junctions of β-Ga₂O₃'s alloys", "design": {"substrate": "beta-Al0.25Ga1.75O3", "face": "-201", "first": "beta-In0.25Ga1.75O3", "second": "beta-Al0.25Ga1.75O3"}, "junction": "β-In₀.₂₅Ga₁.₇₅O₃/β-Al₀.₂₅Ga₁.₇₅O₃ on β-Al₀.₂₅Ga₁.₇₅O₃(−201)", "structure": "β-gallia", "substrate": "β-Al₀.₂₅Ga₁.₇₅O₃", "face": "(−201)", "method": {"program": "dft", "version": "0.2.0 for most permittivities and relaxations of superlattices", "settings": "PAW at 520 eV. Each layer is relaxed in r²SCAN as a strained bulk crystal. Its band edges are those of a dielectric-dependent hybrid, which is PBE0 with its share of exact exchange set once to the inverse of the layer's electronic permittivity in r²SCAN. r²SCAN adds the shifts from a finer k-mesh and from spin–orbit coupling. The potentials at the atoms of an r²SCAN superlattice line up the two layers, whose middles are held while the interfaces relax, and the barriers are the mean of its two interfaces'."}, "check_against_measurements": {"summary": "The barrier for electrons was compared with 10 measured junctions of β-(Al,Ga)₂O₃ on β-Ga₂O₃ (Bhuiyan et al., 2020, 2021 and 2023; Wakabayashi et al., 2018), each a valence offset from photoemission plus measured gaps, with up to 52% Al, which was rounded to eighths. Its mean error was 0.07 eV in a value and 0.12 eV in a change between two junctions, but nine of the ten come from one laboratory and are uncertain by 0.15 to 0.2 eV, and four are on (100), which isn't offered here since its calculated value depends by up to 0.2 eV on where the alloy's cell is cut. The barrier for holes, on which the type of alignment rests, failed its check, and the face's effect, alloys with In or more Al, other substrates and the gaps are unchecked.", "properties": {"barrier for electrons": {"bar": "met", "least_change_taken_as_resolved": "0.2 eV"}}, "failed": {"barrier for holes": "an error in a change of 0.133 eV, against a bar of 0.06 and 0.125 for predicting no change"}}, "warnings": "An alloy is one small ordered cell, the interfaces are undoped, and the atoms don't vibrate. Whether a layer could be grown, or would relax its strain, separate or take another structure, is untested.", "definitions": "The barrier for electrons is the second layer's conduction edge less the first's, and that for holes is the first's valence edge less the second's. Of the four methods, the last is the result, and the only one that the check against measurements speaks of. The substrate only sets the lattice in the plane. Strain is positive under tension, against a lattice that in an alloy is interpolated linearly between calculated ones.", "barriers_from_the_first_layer_into_the_second_eV": {"r²SCAN": {"electrons": 0.207, "holes": 0.104}, "HSE06": {"electrons": 0.208, "holes": 0.102}, "dielectric-dependent hybrid": {"electrons": 0.245, "holes": 0.16}, "that hybrid with spin–orbit coupling": {"electrons": 0.245, "holes": 0.16}}, "calculated_alignment": "straddling (type I)", "layers": [{"material": "β-In₀.₂₅Ga₁.₇₅O₃", "is_an_ordered_model_of_an_alloy": true, "strains_along_the_cell_vectors_in_the_plane_percent": [-2.19, -2.04], "principal_strains_in_the_plane_percent": [-2.19, -2.04], "strain_along_the_growth_percent": 1.91, "mean_bonds_A": {"In–O": 2.128, "Ga–O": 1.994, "Ga–O in tetrahedra": 1.839}, "electronic_permittivity_r2scan": 3.79, "share_of_exact_exchange": 0.264, "orbitals_of_the_edges_r2scan": {"valence": {"O 2p": 0.982, "Ga 3d": 0.007}, "conduction": {"O 2s": 0.313, "O 2p": 0.015, "In 5s": 0.106, "Ga 4s": 0.548, "Ga 4p": 0.016}}, "gap_eV": {"r²SCAN": 2.889, "HSE06": 4.031, "dielectric-dependent hybrid": 4.901, "that hybrid with spin–orbit coupling": 4.901}, "structure_before_relaxing_A": {"symbols": ["O", "O", "O", "O", "O", "O", "O", "O", "O", "O", "O", "O", "In", "Ga", "Ga", "Ga", "Ga", "Ga", "Ga", "Ga"], "cell": [[14.667511, 0.0, 0.0], [0.0, 3.023, 0.0], [3.506029, 0.0, 4.790785]], "positions": [[3.298288, 0.0, 1.0396], [10.632043, 1.5115, 1.0396], [13.018698, 0.0, 1.053973], [5.684943, 1.5115, 1.053973], [8.204183, 0.0, 1.269558], [15.537939, 1.5115, 1.269558], [9.969357, 0.0, 3.521227], [2.635602, 1.5115, 3.521227], [5.154842, 0.0, 3.736812], [12.488598, 1.5115, 3.736812], [14.875253, 0.0, 3.751185], [7.541497, 1.5115, 3.751185], [5.00799, 0.0, 0.028745], [12.341746, 1.5115, 0.028745], [13.165551, 0.0, 4.76204], [5.831795, 1.5115, 4.76204], [14.697257, 0.0, 1.844452], [7.363501, 1.5115, 1.844452], [3.476284, 0.0, 2.946333], [10.81004, 1.5115, 2.946333]]}, "structure_after_relaxing_A": {"symbols": ["O", "O", "O", "O", "O", "O", "O", "O", "O", "O", "O", "O", "In", "Ga", "Ga", "Ga", "Ga", "Ga", "Ga", "Ga"], "cell": [[14.667511, 0.0, 0.0], [0.0, 3.023, 0.0], [3.421086, 0.0, 4.819882]], "positions": [[3.14683, 0.0, 1.083077], [10.636065, 1.5115, 0.989671], [12.963496, 0.0, 1.070389], [5.709216, 1.5115, 1.266816], [8.230592, 0.0, 1.253934], [15.43497, 1.5115, 1.30459], [10.06194, 0.0, 3.427235], [2.549577, 1.5115, 3.549023], [4.990036, 0.0, 3.824551], [12.495721, 1.5115, 3.738158], [14.828094, 0.0, 3.769343], [7.385402, 1.5115, 3.739913], [5.056982, 0.0, 0.005812], [12.36252, 1.5115, -0.014909], [13.107216, 0.0, 4.789864], [5.62404, 1.5115, 4.834622], [14.603694, 0.0, 1.910094], [7.403993, 1.5115, 1.892678], [3.384743, 0.0, 2.935049], [10.910843, 1.5115, 2.828916]]}}, {"material": "β-Al₀.₂₅Ga₁.₇₅O₃", "is_an_ordered_model_of_an_alloy": true, "strains_along_the_cell_vectors_in_the_plane_percent": [0.0, 0.0], "principal_strains_in_the_plane_percent": [0.0, 0.0], "strain_along_the_growth_percent": -0.02, "mean_bonds_A": {"Al–O": 1.944, "Ga–O": 1.994, "Ga–O in tetrahedra": 1.844}, "electronic_permittivity_r2scan": 3.66, "share_of_exact_exchange": 0.273, "orbitals_of_the_edges_r2scan": {"valence": {"O 2p": 0.985, "Ga 4p": 0.006, "Ga 3d": 0.006}, "conduction": {"O 2s": 0.314, "O 2p": 0.026, "Al 3s": 0.04, "Ga 4s": 0.607, "Ga 4p": 0.013}}, "gap_eV": {"r²SCAN": 3.2, "HSE06": 4.341, "dielectric-dependent hybrid": 5.305, "that hybrid with spin–orbit coupling": 5.306}, "structure_before_relaxing_A": {"symbols": ["O", "O", "O", "O", "O", "O", "O", "O", "O", "O", "O", "O", "Al", "Ga", "Ga", "Ga", "Ga", "Ga", "Ga", "Ga"], "cell": [[14.667511, 0.0, 0.0], [0.0, 3.023, 0.0], [3.412467, 0.0, 4.671327]], "positions": [[3.277985, 0.0, 1.013678], [10.61174, 1.5115, 1.013678], [12.998115, 0.0, 1.027692], [5.664359, 1.5115, 1.027692], [8.179389, 0.0, 1.237902], [15.513145, 1.5115, 1.237902], [9.900589, 0.0, 3.433425], [2.566833, 1.5115, 3.433425], [5.081864, 0.0, 3.643635], [12.415619, 1.5115, 3.643635], [14.801993, 0.0, 3.657649], [7.468238, 1.5115, 3.657649], [5.007429, 0.0, 0.028028], [12.341184, 1.5115, 0.028028], [13.07255, 0.0, 4.643299], [5.738794, 1.5115, 4.643299], [14.661235, 0.0, 1.798461], [7.327479, 1.5115, 1.798461], [3.418743, 0.0, 2.872866], [10.752499, 1.5115, 2.872866]]}, "structure_after_relaxing_A": {"symbols": ["O", "O", "O", "O", "O", "O", "O", "O", "O", "O", "O", "O", "Al", "Ga", "Ga", "Ga", "Ga", "Ga", "Ga", "Ga"], "cell": [[14.667511, 0.0, 0.0], [0.0, 3.023, 0.0], [3.418365, 0.0, 4.670332]], "positions": [[3.348426, 0.0, 0.992614], [10.602073, 1.5115, 1.027142], [13.016081, 0.0, 1.026206], [5.652694, 1.5115, 0.965812], [8.155614, -0.0, 1.240711], [15.542007, 1.5115, 1.22541], [9.848646, -0.0, 3.478778], [2.58586, 1.5115, 3.43336], [5.116913, 0.0, 3.625175], [12.385878, 1.5115, 3.645268], [14.798627, 0.0, 3.661733], [7.510431, 1.5115, 3.672366], [5.010356, -0.0, 0.008411], [12.346613, 1.5115, 0.019455], [13.047528, -0.0, 4.664963], [5.772477, 1.5115, 4.653606], [14.671639, 0.0, 1.803417], [7.281745, 1.5115, 1.811604], [3.452459, 0.0, 2.855527], [10.712692, 1.5115, 2.891764]]}}], "superlattice": {"thicknesses_A": {"β-Al₀.₂₅Ga₁.₇₅O₃": 14.0, "β-In₀.₂₅Ga₁.₇₅O₃": 14.5}, "atoms_held": [1, 4, 7, 10, 13, 16, 19, 22, 25, 28, 31, 34, 37, 40, 43, 46, 49, 52, 55, 58, 61, 64, 67, 70, 73, 76, 79, 82, 85, 88, 91, 94, 97, 100, 103, 106, 109, 112, 115, 118], "structure_before_relaxing_A": {"symbols": ["O", "O", "O", "O", "O", "O", "O", "O", "O", "O", "O", "O", "O", "O", "O", "O", "O", "O", "O", "O", "O", "O", "O", "O", "O", "O", "O", "O", "O", "O", "O", "O", "O", "O", "O", "O", "Al", "Al", "Al", "Ga", "Ga", "Ga", "Ga", "Ga", "Ga", "Ga", "Ga", "Ga", "Ga", "Ga", "Ga", "Ga", "Ga", "Ga", "Ga", "Ga", "Ga", "Ga", "Ga", "Ga", "O", "O", "O", "O", "O", "O", "O", "O", "O", "O", "O", "O", "O", "O", "O", "O", "O", "O", "O", "O", "O", "O", "O", "O", "O", "O", "O", "O", "O", "O", "O", "O", "O", "O", "O", "O", "In", "In", "In", "Ga", "Ga", "Ga", "Ga", "Ga", "Ga", "Ga", "Ga", "Ga", "Ga", "Ga", "Ga", "Ga", "Ga", "Ga", "Ga", "Ga", "Ga", "Ga", "Ga", "Ga"], "cell": [[14.667511, 0.0, 0.0], [0.0, 3.023, 0.0], [5.850842, 0.0, 28.470642]], "positions": [[3.348426, 0.0, 0.992614], [6.766791, 0.0, 5.662946], [10.185156, 0.0, 10.333278], [10.602073, 1.5115, 1.027142], [14.020438, 1.5115, 5.697474], [2.771292, 1.5115, 10.367806], [13.016081, 0.0, 1.026206], [1.766935, 0.0, 5.696538], [5.1853, 0.0, 10.36687], [5.652694, 1.5115, 0.965812], [9.071059, 1.5115, 5.636144], [12.489424, 1.5115, 10.306476], [8.155614, 0.0, 1.240711], [11.573979, 0.0, 5.911043], [14.992344, 0.0, 10.581375], [0.874496, 1.5115, 1.22541], [4.292861, 1.5115, 5.895742], [7.711226, 1.5115, 10.566074], [9.848646, 0.0, 3.478778], [13.267011, 0.0, 8.14911], [16.685376, 0.0, 12.819442], [2.58586, 1.5115, 3.43336], [6.004225, 1.5115, 8.103692], [9.42259, 1.5115, 12.774024], [5.116913, 0.0, 3.625175], [8.535278, 0.0, 8.295507], [11.953643, 0.0, 12.965839], [12.385878, 1.5115, 3.645268], [15.804243, 1.5115, 8.3156], [4.555097, 1.5115, 12.985932], [14.798627, 0.0, 3.661733], [3.549481, 0.0, 8.332065], [6.967846, 0.0, 13.002397], [7.510431, 1.5115, 3.672366], [10.928796, 1.5115, 8.342698], [14.347161, 1.5115, 13.01303], [5.010356, 0.0, 0.008411], [8.428721, 0.0, 4.678743], [11.847086, 0.0, 9.349075], [12.346613, 1.5115, 0.019455], [1.097467, 1.5115, 4.689787], [4.515832, 1.5115, 9.360119], [13.047528, 0.0, 4.664963], [16.465893, 0.0, 9.335295], [5.216747, 0.0, 14.005627], [5.772477, 1.5115, 4.653606], [9.190842, 1.5115, 9.323938], [12.609207, 1.5115, 13.99427], [14.671639, 0.0, 1.803417], [3.422493, 0.0, 6.473749], [6.840858, 0.0, 11.144081], [7.281745, 1.5115, 1.811604], [10.70011, 1.5115, 6.481936], [14.118475, 1.5115, 11.152268], [3.452459, 0.0, 2.855527], [6.870824, 0.0, 7.525859], [10.289189, 0.0, 12.196191], [10.712692, 1.5115, 2.891764], [14.131057, 1.5115, 7.562096], [2.881911, 1.5115, 12.232428], [13.401925, 0.0, 15.094073], [16.823011, 0.0, 19.913955], [5.576586, 0.0, 24.733837], [6.223649, 1.5115, 15.000667], [9.644735, 1.5115, 19.820549], [13.065821, 1.5115, 24.640431], [8.55108, 0.0, 15.081385], [11.972166, 0.0, 19.901267], [15.393252, 0.0, 24.721149], [15.964311, 1.5115, 15.277812], [4.717886, 1.5115, 20.097694], [8.138972, 1.5115, 24.917576], [3.818176, 0.0, 15.26493], [7.239262, 0.0, 20.084812], [10.660348, 0.0, 24.904694], [11.022554, 1.5115, 15.315586], [14.44364, 1.5115, 20.135468], [17.864726, 1.5115, 24.95535], [5.649524, 0.0, 17.438231], [9.07061, 0.0, 22.258113], [12.491696, 0.0, 27.077995], [12.804672, 1.5115, 17.560019], [16.225758, 1.5115, 22.379901], [19.646844, 1.5115, 27.199783], [15.245131, 0.0, 17.835547], [18.666217, 0.0, 22.655429], [7.419792, 0.0, 27.475311], [8.083305, 1.5115, 17.749154], [11.504391, 1.5115, 22.569036], [14.925477, 1.5115, 27.388918], [10.415678, 0.0, 17.780339], [13.836764, 0.0, 22.600221], [17.25785, 0.0, 27.420103], [17.640497, 1.5115, 17.750909], [6.394072, 1.5115, 22.570791], [9.815158, 1.5115, 27.390673], [15.312077, 0.0, 14.016808], [4.065652, 0.0, 18.83669], [7.486738, 0.0, 23.656572], [7.950104, 1.5115, 13.996087], [11.37119, 1.5115, 18.815969], [14.792276, 1.5115, 23.635851], [8.6948, 0.0, 18.80086], [12.115886, 0.0, 23.620742], [15.536972, 0.0, 28.440624], [15.879135, 1.5115, 18.845618], [19.300221, 1.5115, 23.6655], [2.202954, 1.5115, 0.01474], [10.191278, 0.0, 15.92109], [13.612364, 0.0, 20.740972], [17.03345, 0.0, 25.560854], [17.659088, 1.5115, 15.903674], [6.412663, 1.5115, 20.723556], [9.833749, 1.5115, 25.543438], [13.639838, 0.0, 16.946045], [17.060924, 0.0, 21.765927], [5.814499, 0.0, 26.585809], [6.498427, 1.5115, 16.839912], [9.919513, 1.5115, 21.659794], [13.340599, 1.5115, 26.479676]]}, "structure_after_relaxing_A": {"symbols": ["O", "O", "O", "O", "O", "O", "O", "O", "O", "O", "O", "O", "O", "O", "O", "O", "O", "O", "O", "O", "O", "O", "O", "O", "O", "O", "O", "O", "O", "O", "O", "O", "O", "O", "O", "O", "Al", "Al", "Al", "Ga", "Ga", "Ga", "Ga", "Ga", "Ga", "Ga", "Ga", "Ga", "Ga", "Ga", "Ga", "Ga", "Ga", "Ga", "Ga", "Ga", "Ga", "Ga", "Ga", "Ga", "O", "O", "O", "O", "O", "O", "O", "O", "O", "O", "O", "O", "O", "O", "O", "O", "O", "O", "O", "O", "O", "O", "O", "O", "O", "O", "O", "O", "O", "O", "O", "O", "O", "O", "O", "O", "In", "In", "In", "Ga", "Ga", "Ga", "Ga", "Ga", "Ga", "Ga", "Ga", "Ga", "Ga", "Ga", "Ga", "Ga", "Ga", "Ga", "Ga", "Ga", "Ga", "Ga", "Ga", "Ga"], "cell": [[14.667511, 0.0, 0.0], [0.0, 3.023, 0.0], [5.850842, 0.0, 28.470642]], "positions": [[3.355508, -0.0, 0.947386], [6.766791, 0.0, 5.662946], [10.176502, -0.0, 10.330309], [10.586385, 1.5115, 0.997503], [14.020438, 1.5115, 5.697474], [2.79003, 1.5115, 10.318935], [13.001564, -0.0, 1.000486], [1.766935, 0.0, 5.696538], [5.171145, -0.0, 10.383068], [5.67883, 1.5115, 0.9196], [9.071059, 1.5115, 5.636144], [12.46724, 1.5115, 10.291281], [8.160139, 0.0, 1.213569], [11.573979, 0.0, 5.911043], [15.003857, 0.0, 10.603421], [0.876155, 1.5115, 1.220758], [4.292861, 1.5115, 5.895742], [7.700217, 1.5115, 10.556095], [9.843879, -0.0, 3.467949], [13.267011, 0.0, 8.14911], [16.913259, 0.0, 12.730934], [2.587765, 1.5115, 3.422935], [6.004225, 1.5115, 8.103692], [9.406404, 1.5115, 12.770234], [5.104696, -0.0, 3.610553], [8.535278, 0.0, 8.295507], [11.867571, -0.0, 13.035674], [12.372426, 1.5115, 3.639404], [15.804243, 1.5115, 8.3156], [4.690578, 1.5115, 12.991212], [14.792101, -0.0, 3.652548], [3.549481, 0.0, 8.332065], [7.026368, 0.0, 13.005764], [7.505517, 1.5115, 3.661961], [10.928796, 1.5115, 8.342698], [14.17234, 1.5115, 12.967444], [5.031168, 0.0, -0.032828], [8.428721, 0.0, 4.678743], [11.832739, -0.0, 9.331235], [12.329613, 1.5115, -0.016677], [1.097467, 1.5115, 4.689787], [4.521025, 1.5115, 9.330762], [13.044107, 0.0, 4.648948], [16.465893, 0.0, 9.335295], [5.295593, 0.0, 14.035336], [5.762947, 1.5115, 4.634189], [9.190842, 1.5115, 9.323938], [12.476437, 1.5115, 14.077783], [14.662189, -0.0, 1.780102], [3.422493, 0.0, 6.473749], [6.838312, -0.0, 11.1549], [7.293022, 1.5115, 1.792641], [10.70011, 1.5115, 6.481936], [14.091238, 1.5115, 11.113848], [3.440773, 0.0, 2.815645], [6.870824, 0.0, 7.525859], [10.260503, -0.0, 12.190222], [10.704233, 1.5115, 2.862758], [14.131057, 1.5115, 7.562096], [3.080439, 1.5115, 12.144384], [13.39425, -0.0, 15.13664], [16.823011, 0.0, 19.913955], [5.585418, 0.0, 24.736012], [6.245555, 1.5115, 15.037702], [9.644735, 1.5115, 19.820549], [13.048281, 1.5115, 24.69258], [8.567879, -0.0, 15.107777], [11.972166, 0.0, 19.901267], [15.409677, 0.0, 24.700322], [15.948711, 1.5115, 15.296613], [4.717886, 1.5115, 20.097694], [8.167491, 1.5115, 24.931424], [3.825146, -0.0, 15.301113], [7.239262, 0.0, 20.084812], [10.655988, -0.0, 24.892146], [11.019384, 1.5115, 15.324159], [14.44364, 1.5115, 20.135468], [17.875916, 1.5115, 24.966641], [5.662039, -0.0, 17.461461], [9.07061, 0.0, 22.258113], [12.284772, -0.0, 27.181046], [12.806516, 1.5115, 17.572506], [16.225758, 1.5115, 22.379901], [19.654753, 1.5115, 27.20099], [15.258456, -0.0, 17.846061], [18.666217, 0.0, 22.655429], [7.490471, 0.0, 27.415241], [8.103345, 1.5115, 17.754737], [11.504391, 1.5115, 22.569036], [14.806759, 1.5115, 27.386105], [10.424324, 0.0, 17.791539], [13.836764, 0.0, 22.600221], [17.201367, -0.0, 27.420034], [17.640765, 1.5115, 17.759313], [6.394072, 1.5115, 22.570791], [9.971723, 1.5115, 27.43347], [15.28309, -0.0, 14.039215], [4.065652, 0.0, 18.83669], [7.498301, -0.0, 23.672581], [7.970011, 1.5115, 14.036223], [11.37119, 1.5115, 18.815969], [14.789494, 1.5115, 23.661389], [8.699537, 0.0, 18.817267], [12.115886, 0.0, 23.620742], [15.466081, -0.0, 28.418515], [15.888526, 1.5115, 18.861822], [19.300221, 1.5115, 23.6655], [2.329706, 1.5115, -0.074136], [10.201586, 0.0, 15.946241], [13.612364, 0.0, 20.740972], [17.0336, 0.0, 25.552704], [17.64584, 1.5115, 15.915396], [6.412663, 1.5115, 20.723556], [9.86431, 1.5115, 25.57562], [13.651435, -0.0, 16.981367], [17.060924, 0.0, 21.765927], [5.832891, 0.0, 26.591777], [6.508837, 1.5115, 16.875159], [9.919513, 1.5115, 21.659794], [13.158073, 1.5115, 26.571371]]}}, "run_times": ["r²SCAN relaxation of a strained layer in the DFT code, 2 runs (20 atoms): 23 to 43 s each on 16 vCPUs (AMD EPYC).", "r²SCAN bands and permittivity of a strained layer in the DFT code, 2 runs (20 atoms): 170 to 202 s each on 16 vCPUs (AMD EPYC).", "r²SCAN, HSE06, dielectric-dependent hybrid and spin–orbit levels of a strained layer in the DFT code, 2 runs (20 atoms): 53 to 83 s each on 16 vCPUs (AMD EPYC).", "r²SCAN relaxation of the superlattice (120 atoms): 349 s on 16 vCPUs (AMD EPYC)."]}